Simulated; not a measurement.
{"formula": "Ca2RuB10", "space_group": "Pbam", "property": "Bader charges", "method": {"name": "r²SCAN, with Bader's analysis of the density", "program": "our DFT code", "known_error": "In our tests on over 100 crystals, our DFT code's and VASP's mean charges of an element differed by 0.01 e in the median, and by about 0.3 e at most, in perchlorates, where our DFT code's match a calculation with all the electrons."}, "notes": ["A Bader charge is not an oxidation state: in a salt it's usually smaller, and in an alloy it also counts how the atoms share the space.", "Our own script averages the atoms' charges, and gives any maximum of the density on a bond between two like atoms of a non-metal or metalloid to those atoms.", "Electrons between the atoms, as in an electride, count as an atom's unless the density has a maximum there.", "The remaining notes are on the crystal's structure and ground state.", "r²SCAN can give a metal moments that are too large, or that the real one lacks, and can choose the wrong order."], "caution": "The crystal's structure or ground state is in some doubt; see the notes after the results.", "structure": {"cell": {"a": 5.698, "b": 11.454, "c": 4.191}, "sites": [["Ca", "4g", 0.2055, 0.3633, 0], ["Ru", "2b", 0, 0, 0.5], ["B", "4h", 0.0524, 0.1913, 0.5], ["B", "4h", 0.1178, 0.5445, 0.5], ["B", "4h", 0.1415, 0.698, 0.5], ["B", "8i", 0.2169, 0.119, 0.1982]], "relaxed_in": "r²SCAN", "starting_structure": "a calculated one from the Alexandria database"}, "values": {"mean_charges_e": {"Ca": 1.51, "Ru": -0.13, "B": -0.29}, "mean_basin_volumes_Å3": {"Ca": 12.5, "Ru": 17.2, "B": 9.5}}, "ground_state": {"method": "r²SCAN", "program": "our DFT code", "energy_above_hull_meV_per_atom": 104, "magnetic_order": "antiferromagnetic"}, "notes_on_the_results": {"notes": ["The remaining notes are on the crystal's structure and ground state.", "The ground state leaves out spin–orbit coupling, which is strong on Ru, and can change or remove the moments, and with them the order and any gap."]}, "run_times": {"this_property": ["Our DFT code, r²SCAN single point with Bader charges (52 atoms, 180 k-points, spin-polarised): 99 s on 16 vCPUs (AMD EPYC)."]}}